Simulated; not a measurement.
{"formula": "Nb2Ir2GaSb", "space_group": "I-42d", "property": "effective masses", "method": {"name": "r²SCAN without spin–orbit coupling or phonons, as the bare bands' conductivity masses, averaged over each edge's carriers at 300 K", "program": "The DFT code and BoltzTraP2 26.3.1"}, "notes": ["A carrier's mass is the harmonic mean over directions.", "The distance to the next band is the least at one k-point, among the states within 0.1 eV of the edge.", "Spin–orbit coupling splits a degenerate valence top, and can make the holes' density-of-states mass lighter.", "The remaining notes are on the crystal's structure and ground state.", "In an intermetallic compound, boride, carbide or silicide of a transition metal, the gap in r²SCAN can be too wide as well as too narrow."], "caution": "Some of these results are doubtful; see the notes after them.", "values": {"electron_mass_mₑ": 0.31, "electron_masses_by_direction_mₑ": {"in the ab plane": 0.26, "along c": 0.55}, "electron_density_of_states_mass_mₑ": 0.4, "effective_density_of_conduction_states_at_300_K_per_cm3": 6.3e+18, "conduction_bottom_at": "Γ", "distance_to_the_next_conduction_band_eV": 0.0, "hole_mass_mₑ": 0.49, "hole_masses_by_direction_mₑ": {"in the ab plane": 0.38, "along c": 1.1}, "hole_density_of_states_mass_mₑ": 0.81, "effective_density_of_valence_states_at_300_K_per_cm3": 1.8e+19, "valence_top_at": "Γ", "distance_to_the_next_valence_band_eV": 0.0}, "structure": {"cell": {"a": 6.107, "c": 12.198}, "sites": [["Nb", "8c", 0, 0, 0.2445], ["Ir", "8d", 0.2458, 0.25, 0.125], ["Ga", "4a", 0, 0, 0], ["Sb", "4b", 0, 0, 0.5]], "relaxed_in": "r²SCAN", "starting_structure": "a calculated one from the Open Quantum Materials Database"}, "ground_state": {"method": "r²SCAN", "program": "dft", "energy_above_hull_meV_per_atom": 0, "magnetic_order": "none"}, "notes_on_the_results": {"notes": ["Two bands meet at the valence top.", "The gap of these bands, 0.55 eV, is well under HSE06's with spin–orbit coupling, 0.96, so a light band's mass is probably too light."], "on_the_method": {"known_error": "These bands' gap is far from HSE06's, which our tests don't cover, and a light band's mass can then be off by a factor of two or more."}}, "run_times": {"this_property": ["r²SCAN single point with band energies (12 atoms, 5×5×5 k-mesh, bands at 30 k-points): 21 s on 4 vCPUs (AMD EPYC).", "r²SCAN single point with band energies, 5 runs (12 atoms, 5×5×5 k-mesh): from 19 s (bands at 127 k-points) to 29 s (bands at 320 k-points) on 16 vCPUs (AMD EPYC), summing to 1.9 min.", "BoltzTraP2, band interpolation and Boltzmann transport (12 atoms, 6 bands, 430 irreducible k-points): 12 s on 4 vCPUs (AMD EPYC).", "Together these used 32 vCPU-minutes."]}}